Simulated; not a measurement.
{"formula": "Rb2SmHoTe4", "space_group": "P2/m", "property": "effective masses", "method": {"name": "r²SCAN+rVV10 without spin–orbit coupling or phonons, as the bare bands' conductivity masses, averaged over each edge's carriers at 300 K", "program": "Our DFT code and BoltzTraP2 26.3.1", "known_error": "We have no test with 4f electrons in the core, and in our tests against HSE06 with spin–orbit coupling, r²SCAN's mean masses were 8% off for the electrons of 12 semiconductors and 13% off for the holes of nine, which were mostly too light."}, "notes": ["A carrier's mass is the harmonic mean over directions.", "The distance to the next band is the least at one k-point, among the states within 0.1 eV of the edge.", "Spin–orbit coupling on its heavy atoms can change the masses markedly.", "Real 4f levels, which are left out, can lie within the gap, and then take the place of a band edge.", "Spin–orbit coupling splits a degenerate valence top, and can make the holes' density-of-states mass lighter.", "Coordinates of k are in the reciprocal axes of the conventional cell.", "The remaining notes are on the crystal's structure and ground state.", "Sm and Ho are calculated as trivalent, with their 4f electrons held in the core, so those moments and levels are left out. Their PAW files are pslibrary's, regenerated with an added f projector that was set by agreement with VASP.", "Sm's empty 4f level may really lie below the conduction band, and narrow the gap.", "The ground state leaves out spin–orbit coupling, which may narrow its gap.", "The gap in r²SCAN+rVV10 is typically 20 to 30% too narrow, by our tests."], "values": {"electron_mass_mₑ": 0.51, "electron_masses_by_direction_mₑ": {"along b": 0.42, "along a": 0.46, "normal to the ab plane": 0.75}, "electron_density_of_states_mass_mₑ": 1.1, "effective_density_of_conduction_states_at_300_K_per_cm3": 2.7e+19, "conduction_bottom_at": "zone-boundary point k = (0.5, 0.5, −0.5)", "distance_to_the_next_conduction_band_eV": 0.02, "hole_mass_mₑ": 0.52, "hole_masses_by_direction_mₑ": {"along b": 0.38, "along a": 0.38, "normal to the ab plane": 2.5}, "hole_density_of_states_mass_mₑ": 1.0, "effective_density_of_valence_states_at_300_K_per_cm3": 2.7e+19, "valence_top_at": "Γ", "distance_to_the_next_valence_band_eV": 0.0}, "structure": {"cell": {"a": 7.809, "b": 4.506, "c": 8.831, "beta": 107.13}, "sites": [["Rb", "1a", 0, 0, 0], ["Rb", "1e", 0.5, 0.5, 0], ["Sm", "1f", 0, 0.5, 0.5], ["Ho", "1g", 0.5, 0, 0.5], ["Te", "2m", 0.24, 0, 0.7044], ["Te", "2n", 0.2712, 0.5, 0.2982]], "relaxed_in": "r²SCAN+rVV10", "starting_structure": "a calculated one from the Alexandria database"}, "ground_state": {"method": "r²SCAN+rVV10", "program": "our DFT code", "energy_above_hull_meV_per_atom": 2, "magnetic_order_without_4f_moments": "none"}, "notes_on_the_results": {"notes": ["The conduction band comes within 0.02 eV of its bottom at Γ too.", "Two bands meet at the valence top, to within 5 meV."]}, "run_times": {"this_property": ["Our DFT code, r²SCAN+rVV10 single point with band energies (8 atoms, 32 k-points, bands at 52 k-points): 22 s on 4 vCPUs (Intel Xeon).", "Our DFT code, r²SCAN+rVV10 single point with band energies, 5 runs (8 atoms, 32 k-points): from 11 s (bands at 282 k-points) to 25 s (bands at 320 k-points) on 16 vCPUs (Intel Xeon), summing to 93 s.", "BoltzTraP2, band interpolation and Boltzmann transport (8 atoms, 5 bands, 816 irreducible k-points): 21 s on 4 vCPUs (AMD EPYC).", "Together these used 28 vCPU-minutes."]}}